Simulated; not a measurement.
{"property": "formation energy and charge levels of a defect in a 2D semiconductor or insulator", "host": "monolayer SnS₂ (1T)", "formula": "SnS2", "defect": "the atoms of NO on a site of S", "symbol": "NO_S", "series": ["Groups on a site of S, in monolayer SnS₂, with what is put in changing", "Monolayers with NO on the site of an anion, with the host changing"], "method": "Plane-wave PAW DFT in our DFT code, on a free-standing monolayer that repeats only in its plane, with no symmetry and no vibrations. r²SCAN+rVV10 made 114 rough relaxations in a cell of 36 sites at one k-point, from different sites, remade bonds, random moves and net spins, and from the lowest neutral shapes among 120 relaxations in the learned potential PET-MAD and in another. r²SCAN+rVV10 relaxed the lowest few at each charge in the main cell of 108 sites at Γ, and HSE06, which has no dispersion here, relaxed the lowest few of those, and each charge's shape at the next. r²SCAN+rVV10 also tried HSE06's lowest. rev-vdW-DF2 relaxed only r²SCAN+rVV10's lowest, or failing that HSE06's. Each of these three functionals has its own lattice, which is held. Forces were brought under 0.025 eV/Å. The charges from −2 to +2 were tried. The screened hybrid is a single point on HSE06's structure. It is r²SCAN with a share of exact exchange that follows the sheet's calculated screening, from 13% at short range to 100% at long range. Spin–orbit coupling is only in the values that name it, which are single points with any moment along the normal. Each listed charge's lowest state in the main cell was tested by our DFT code's search for lower electronic states. A charged cell is corrected to a lone defect by our own form of the dielectric-slab correction (after Komsa and others, Phys. Rev. X 4, 031044), with r²SCAN+rVV10's static polarisabilities and the far atoms' potentials.", "lab_check_and_known_error": "This kind missed its lab check for levels, sites and ionisation energies, and passed it for the type of doping. The levels were measured by tunnelling in Mo and W dichalcogenides on substrates, while these sheets are free, and are themselves uncertain by 0.1 to 0.35 eV. With spin–orbit shifts added, HSE06's one-electron levels missed 21 measured depths by 0.30 eV on average (14% of the gap, against a mark of 10%), mostly by being shallower, and ordered 87% of clearly different pairs rightly. Its charge transition levels missed 12 by 0.29 eV (15%), the screened hybrid's by 0.27 (14%), and both ordered only 55% rightly. HSE06 had the measured type of doping in 24 of 26 cases, and the site, shape or spin in 10 of 14, some of them measured on thicker crystals, and two hosts' ionisation energies missed by 3% on average. Before doubtful measurements were set aside those were 25 of 29, 10 of 15 and, for three hosts, 6%. No formation energy was checked against a measurement. In r²SCAN+rVV10, and mostly in Mo and W dichalcogenides, a cell about twice as large moved formation energies and levels by 0.02 eV on average (under 1% of the mean energy or gap), though a shallow carrier's can move by 0.2. In that functional VASP repeated 49 formation energies to 0.02 eV on average (0.7% of their mean size), and 99 levels to under 0.01 eV (0.3% of the gap). In 59 cases from across this kind, a search with three times the starts found an HSE06 state that was over 0.1 eV lower (4% of a typical gap) at 10 of 195 charges, by up to 0.85 eV, though at none in a Mo or W dichalcogenide.", "definitions": "A defect counts as named while its guests stay near their sites and no other atom leaves its own by most of a bond. Other defects of the same atoms, such as swaps, weren't searched in full. Charge transition levels are thermodynamic, between the lowest shapes and spins found at each charge, and include the weakly screened energy of charging a sheet in vacuum. Of the band gaps, only the screened hybrid's and G₀W₀'s have that energy too, so a level just beyond another method's edge (a negative depth) can be inside a free sheet's gap. The screened hybrid's depths can be a few tenths of an eV too large, as its gap is mostly wider than G₀W₀'s and lacks spin–orbit coupling. A substrate or a dielectric would narrow the gap, and make donors and acceptors shallower. A carrier spreads over the cell if its mean weight on the outer half of the atoms is over 60% of that on all. A charge that is only such a carrier isn't counted, and a method that doesn't hold a charge has no value for its levels. A defect that is positive at mid-gap acts as a donor, and one that is negative as an acceptor, while a neutral one may still be a deep trap. There two charges are given where a level lies within 0.1 eV, and a neutral defect's spread carrier counts as given up. The screening length is 2π times the in-plane polarisability. One-electron levels are Kohn–Sham eigenvalues above that method's valence band, aligned by the far atoms with no charge correction. They're among the ten bands on either side of the last filled one, less those that spread over the cell. Without spin or spin–orbit coupling each holds two electrons. HSE06's solid reservoirs have r²SCAN+rVV10's cells, which are scaled to its own minimum unless they hold layers, chains or molecules. In a limit that is rich in one of the host's elements, the monolayer sets the other's, and no further compound is considered. A method in which the monolayer is unstable against its elements has no such limits. Heights count from the bent sheet, and nearest atoms are in Å from the defect's middle, with z along the normal. Moments are Hirshfeld's. A small v is a vacancy.", "notes": ["NO_S(+1) is counted, in r²SCAN+rVV10 and the runs that start from it, with a net spin of 0 μB and another shape. There: One N lies 0.27 Å beyond the sheet's outer plane of atoms, with 1 S at 1.53 Å and 1 Sn at 2.18 Å. One O lies 0.79 Å inwards and 0.11 Å sideways from a site of S, with 3 Sn at 2.12 (×2) and 2.14 Å. Of the host's atoms, these have drawn apart: S–Sn from 2.57 to 3.33 Å and S–Sn from 2.57 to 3.51 Å. The sheet bends by 0.2 Å across the cell.", "At the charge +2 the atoms ended in HSE06 as another defect than when neutral, or didn't settle, so the levels and the stable charges leave it out.", "At the charge -2, r²SCAN+rVV10 didn't hold a further electron at the defect."], "host_values": {"lattice_constants_Å": {"HSE06": [3.66], "r²SCAN+rVV10": [3.655], "rev-vdW-DF2": [3.683]}, "bonds_in_HSE06_Å": {"Sn–S": [2.56]}, "band_gap_eV": {"HSE06": 2.52, "screened hybrid": 3.58, "r²SCAN+rVV10": 1.95, "rev-vdW-DF2": 1.48, "r²SCAN+rVV10 with spin–orbit coupling": 1.96, "G₀W₀ from r²SCAN, on HSE06's structure": 3.38}, "valence_band_from_the_vacuum_eV": {"HSE06": -7.44, "screened hybrid": -8.03, "r²SCAN+rVV10": -7.11, "rev-vdW-DF2": -6.95, "r²SCAN+rVV10 with spin–orbit coupling": -7.11}, "static_screening_length_in_r²SCAN+rVV10_Å": 46.2, "carriers_trapped_by_the_perfect_sheet": {"about": "In the same cells and methods, the sheet with no defect was searched for a pair of holes or of electrons that traps itself, from joined atoms and broken bonds, and in HSE06 for a single carrier, from a few distortions. A positive depth means that they are lower trapped than in the band, and a negative one that the state is metastable. No barrier to trapping was calculated, and none of this was checked against a measurement.", "states": [{"carriers": "two holes", "structure_in_HSE06": "Of the host's atoms, these have drawn together: S–S from 3.66 to 2.11 Å. Of the host's atoms, these have drawn apart: S–Sn from 2.56 to 3.73 Å and S–Sn from 2.56 to 3.74 Å. The sheet bends by 0.2 Å across the cell.", "transition": "(+2/0)", "above_the_valence_band_eV": {"HSE06": 0.08, "screened hybrid": 0.51, "r²SCAN+rVV10": -0.37}}]}, "formation_energy_eV_per_formula_unit": {"HSE06": -1.36, "r²SCAN+rVV10": -1.38, "rev-vdW-DF2": -1.11}}, "formation_energy_when_neutral_eV": {"from N₂ gas, O₂ gas and α-S": {"HSE06": 1.14, "r²SCAN+rVV10": 0.58, "rev-vdW-DF2": 0.46}, "on the two limits": "They are lower bounds, since a guest's own compounds with the host's elements may form first, which can raise them by several eV.", "Sn-rich, with N from N₂ gas and O from O₂ gas": {"HSE06": 0.46, "r²SCAN+rVV10": -0.11, "rev-vdW-DF2": -0.1}, "S-rich, with N from N₂ gas and O from O₂ gas": {"HSE06": 1.14, "r²SCAN+rVV10": 0.58, "rev-vdW-DF2": 0.46}}, "charge_with_the_Fermi_level_at_mid_gap": {"HSE06": "0", "screened hybrid": "0", "r²SCAN+rVV10": "0", "rev-vdW-DF2": "0"}, "charges_stable_within_the_gap": {"HSE06": [1, 0, -1], "screened hybrid": [1, 0, -1]}, "charge_transition_levels": [{"transition": "(+1/0)", "caution": "Some of these results are doubtful; see the notes after them.", "from_the_vacuum_eV": {"HSE06": -6.71, "screened hybrid": -6.95, "r²SCAN+rVV10": -6.91, "rev-vdW-DF2": -6.81, "r²SCAN+rVV10 with spin–orbit coupling": -6.9}, "above_the_valence_band_eV": {"HSE06": 0.73, "screened hybrid": 1.08, "r²SCAN+rVV10": 0.2, "rev-vdW-DF2": 0.13, "r²SCAN+rVV10 with spin–orbit coupling": 0.21}, "below_the_conduction_band_eV": {"HSE06": 1.79, "screened hybrid": 2.5, "r²SCAN+rVV10": 1.75, "rev-vdW-DF2": 1.35, "r²SCAN+rVV10 with spin–orbit coupling": 1.75}, "notes_on_the_results": {"caution": ["In HSE06 at the charge 0 the group has parted, so this level includes breaking its bond. At the charge +1, r²SCAN+rVV10 has another shape or spin than HSE06, and rev-vdW-DF2 starts from that. In that shape the group has parted. At the charge +1 the same atoms were 0.4 eV lower as another defect, in HSE06, which isn't counted."]}}, {"transition": "(0/-1)", "from_the_vacuum_eV": {"HSE06": -5.68, "screened hybrid": -5.72, "r²SCAN+rVV10": -5.7, "rev-vdW-DF2": -5.82, "r²SCAN+rVV10 with spin–orbit coupling": -5.69}, "above_the_valence_band_eV": {"HSE06": 1.76, "screened hybrid": 2.31, "r²SCAN+rVV10": 1.42, "rev-vdW-DF2": 1.12, "r²SCAN+rVV10 with spin–orbit coupling": 1.42}, "below_the_conduction_band_eV": {"HSE06": 0.76, "screened hybrid": 1.27, "r²SCAN+rVV10": 0.54, "rev-vdW-DF2": 0.36, "r²SCAN+rVV10 with spin–orbit coupling": 0.54}}], "agreement_of_the_methods": "HSE06, r²SCAN+rVV10 and rev-vdW-DF2 agree on the sign of the formation energy from the elements, and span 0.68 eV, or 60% of the largest. HSE06, screened hybrid, r²SCAN+rVV10 and rev-vdW-DF2 agree on its charge at mid-gap. From the vacuum, the 4 functionals' (+1/0) levels span 0.24 eV, or 10% of HSE06's gap. From the vacuum, the 4 functionals' (0/-1) levels span 0.14 eV, or 6% of HSE06's gap.", "states": [{"charge": 1, "method": "HSE06", "net_spin_μB": 2, "structure": "One N lies 0.29 Å inwards from a site of S, with 1 O at 1.19 Å. From it, that site's other neighbours are 3 Sn at 2.55 Å. One O lies 0.90 Å outwards from a site of S, with 1 N at 1.19 Å.", "largest_moments_μB": ["O 0.77", "N 0.66", "S 0.07", "S 0.07", "S 0.07", "Sn 0.06", "Sn 0.06"], "Bader_charges_e": ["N -0.20", "O -0.37"], "one_electron_levels_in_the_gap_eV": {"HSE06": ["0.21 (×2): up, filled, 37% on S, 33% on N, 24% on O, 6% on Sn", "2.29 (×2): down, empty, 52% on S, 27% on Sn, 11% on O, 10% on N"], "r²SCAN+rVV10 with spin–orbit coupling": ["0.34 (×2): filled", "1.14 (×2): empty"]}, "charge_correction_eV": 0.59, "nearest_atoms": ["N 0.00 0.00 1.07", "O 0.00 0.00 2.26", "Sn 1.92 1.11 -0.19", "Sn -1.92 1.11 -0.19", "Sn 0.00 -2.21 -0.20", "S 0.00 2.10 -1.52", "S 1.81 -1.04 -1.52", "S -1.81 -1.04 -1.52", "S -1.81 3.11 1.37", "S -3.60 0.02 1.37", "S 3.60 0.02 1.37", "S 1.81 3.11 1.37", "S 1.78 -3.12 1.37", "S -1.78 -3.12 1.36"], "next_states_found": [{"higher_by_eV": {"HSE06": 0.13}, "net_spin_μB": 0, "structure": "One N lies 0.28 Å beyond the sheet's outer plane of atoms, with 1 S at 1.51 Å and 1 Sn at 2.19 Å. One O lies 0.78 Å inwards and 0.11 Å sideways from a site of S, with 3 Sn at 2.11 and 2.13 (×2) Å. Of the host's atoms, these have drawn apart: S–Sn from 2.56 to 3.33 Å and S–Sn from 2.56 to 3.56 Å. The sheet bends by 0.2 Å across the cell."}, {"higher_by_eV": {"HSE06": 0.15}, "net_spin_μB": 0, "structure": "One N lies 0.21 Å inwards and 0.41 Å sideways from a site of S, with 1 O at 1.18 Å and 2 Sn at 2.38 Å. From it, that site's other neighbours are 1 Sn at 3.19 Å. One O lies 0.92 Å outwards and 0.05 Å sideways from a site of S, with 1 N at 1.18 Å."}]}, {"charge": 0, "method": "HSE06", "net_spin_μB": 1, "structure": "One N lies 1.01 Å from the sheet's middle plane, with 1 S at 1.60 Å and 2 Sn at 2.17 Å. One O lies 0.78 Å inwards and 0.14 Å sideways from a site of S, with 3 Sn at 2.12 (×2) and 2.15 Å. Of the host's atoms, these have drawn apart: S–Sn from 2.56 to 3.25 Å and S–Sn from 2.56 to 3.32 Å. The sheet bends by 0.2 Å across the cell.", "largest_moments_μB": ["N 0.39", "S 0.33", "S 0.08", "Sn 0.05"], "Bader_charges_e": ["N -1.40", "O -1.28"], "one_electron_levels_in_the_gap_eV": {"HSE06": ["0.29: up, filled, 68% on S, 23% on N, 9% on Sn", "0.46: up, filled, 76% on S, 13% on N, 10% on Sn", "0.63: down, filled, 72% on S, 16% on N, 11% on Sn", "1.99: down, empty, 56% on S, 26% on N, 19% on Sn"], "r²SCAN+rVV10 with spin–orbit coupling": ["0.31: filled", "0.48: filled", "0.63: filled", "1.32: empty"]}, "nearest_atoms": ["N -0.68 1.40 0.99", "O 0.68 -1.40 0.55", "S -1.82 1.91 1.98", "Sn 0.62 -3.37 -0.24", "Sn -1.04 -0.38 -0.18", "Sn 2.37 -0.37 -0.27", "Sn 0.60 2.79 -0.12", "S 0.64 0.77 -1.73", "S 2.49 -2.45 -1.72", "S 2.41 1.68 1.30", "S -1.30 -2.42 -1.64", "Sn -3.24 3.02 0.07", "S -3.05 0.89 -1.33", "S -2.89 -1.29 1.40", "S -1.35 3.93 -1.33", "S -1.15 -4.40 1.34", "S 2.38 -4.41 1.29", "S 4.16 -1.36 1.27", "S 0.53 4.88 1.45"], "next_states_found": [{"higher_by_eV": {"HSE06": 0.65}, "net_spin_μB": 1, "structure": "One N lies 0.40 Å inwards and 0.16 Å sideways from a site of S, with 1 O at 1.23 Å and 2 Sn at 2.28 Å. From it, that site's other neighbours are 1 Sn at 2.68 Å. One O lies 0.81 Å outwards from a site of S, with 1 N at 1.23 Å."}]}, {"charge": -1, "method": "HSE06", "net_spin_μB": 0, "structure": "One N lies 1.02 Å from the sheet's middle plane, with 1 S at 1.64 Å and 2 Sn at 2.10 and 2.12 Å. One O lies 0.79 Å inwards and 0.15 Å sideways from a site of S, with 3 Sn at 2.09, 2.13 and 2.18 Å. Of the host's atoms, these have drawn apart: S–Sn from 2.56 to 3.21 Å and S–Sn from 2.56 to 3.22 Å. The sheet bends by 0.3 Å across the cell.", "Bader_charges_e": ["N -1.46", "O -1.27"], "one_electron_levels_in_the_gap_eV": {"HSE06": ["0.81: filled, 66% on S, 21% on N, 12% on Sn", "0.96: filled, 66% on S, 22% on N, 12% on Sn"], "r²SCAN+rVV10 with spin–orbit coupling": ["0.80 (×2): filled", "0.95 (×2): filled"]}, "charge_correction_eV": 0.6, "nearest_atoms": ["N -0.64 1.38 1.01", "O 0.64 -1.38 0.52", "S -1.80 2.01 1.97", "Sn 0.56 -3.32 -0.26", "Sn -1.11 -0.28 -0.18", "Sn 0.54 2.76 -0.09", "Sn 2.31 -0.34 -0.29", "S 2.44 -2.45 -1.75", "S 2.43 1.68 1.29", "S -1.37 -2.36 -1.62", "S 0.63 0.79 -1.77", "Sn -3.27 2.95 0.23", "S -3.16 0.89 -1.32", "S -2.98 -1.26 1.42", "S -1.21 -4.38 1.33", "S -1.41 3.93 -1.28", "S 2.32 -4.39 1.26", "S 4.11 -1.35 1.23", "S 0.50 4.88 1.50"], "next_states_found": [{"higher_by_eV": {"HSE06": 0.2}, "net_spin_μB": 0, "structure": "One N lies 1.24 Å from the sheet's middle plane, with 1 S at 1.64 Å and 2 Sn at 2.10 Å. One O lies 0.62 Å inwards and 0.20 Å sideways from a site of S, with 3 Sn at 2.07 and 2.18 (×2) Å. Of the host's atoms, these have drawn apart: S–Sn from 2.56 to 3.23 Å and S–Sn from 2.56 to 3.24 Å. The sheet bends by 0.2 Å across the cell."}]}], "lowest_neutral_shapes_of_the_search": [{"method": "r²SCAN+rVV10, roughly, in the small cell", "above_the_lowest_eV": 0.0, "net_spin_μB": 1, "structure": "One N lies 1.02 Å from the sheet's middle plane, with 1 S at 1.61 Å and 2 Sn at 2.19 Å. One O lies 0.77 Å inwards and 0.13 Å sideways from a site of S, with 3 Sn at 2.12 (×2) and 2.16 Å. Of the host's atoms, these have drawn apart: S–Sn from 2.57 to 3.26 Å and S–Sn from 2.57 to 3.33 Å."}, {"method": "r²SCAN+rVV10, roughly, in the small cell", "above_the_lowest_eV": 0.25, "net_spin_μB": 1, "structure": "One N lies 1.32 Å from the sheet's middle plane, with 1 S at 1.59 Å and 2 Sn at 2.19 and 2.22 Å. One O lies 0.62 Å inwards and 0.16 Å sideways from a site of S, with 3 Sn at 2.11, 2.15 and 2.18 Å. Of the host's atoms, these have drawn apart: S–Sn from 2.57 to 3.25 Å and S–Sn from 2.57 to 3.29 Å."}, {"method": "r²SCAN+rVV10, roughly, in the small cell", "above_the_lowest_eV": 0.26, "net_spin_μB": 1, "structure": "One N lies 0.29 Å beyond the sheet's outer plane of atoms, with 1 S at 1.58 Å and 1 Sn at 2.10 Å. One O lies 0.76 Å inwards and 0.18 Å sideways from a site of S, with 3 Sn at 2.10 and 2.14 (×2) Å. Of the host's atoms, these have drawn apart: S–Sn from 2.57 to 3.23 Å."}, {"method": "r²SCAN+rVV10, roughly, in the small cell", "above_the_lowest_eV": 0.47, "net_spin_μB": 1, "structure": "One N lies 0.47 Å inwards and 0.47 Å sideways from a site of S, with 1 O at 1.28 Å and 2 Sn at 2.21 Å. From it, that site's other neighbours are 1 Sn at 2.95 Å. One O lies 0.70 Å sideways from a site of S, with 1 N at 1.28 Å and 1 Sn at 2.20 Å."}], "run_times": ["r²SCAN+rVV10 single point in our DFT code (36 atoms): 12 s on 4 vCPUs (AMD EPYC).", "r²SCAN+rVV10 rough relaxations of the search, up to eight in turn, in our DFT code, 21 runs (37 atoms): 30 to 913 s each on 4 vCPUs (AMD EPYC 9755).", "relaxations with a learned potential, and not DFT (37 atoms): 7 s on one shared H100.", "relaxations with the learned potential PET-MAD, and not DFT (37 atoms): 101 s on 16 vCPUs (AMD EPYC).", "r²SCAN+rVV10 single point in our DFT code, 6 runs (108 to 109 atoms): 35 to 171 s each on 16 vCPUs (AMD EPYC, AMD EPYC 9755, Intel Xeon 6975P-C).", "r²SCAN+rVV10 relaxation in our DFT code, 13 runs (109 atoms): 164 to 343 s each on 16 vCPUs (AMD EPYC 9755, Intel Xeon 6975P-C, Intel Xeon Platinum 8488C).", "HSE06 single point in our DFT code (108 atoms): 15 s on one H200.", "HSE06 relaxation in our DFT code, 15 runs (109 atoms): 15 to 43 s each on one H100.", "r²SCAN+rVV10 search for a lower electronic state in our DFT code, 6 runs (109 atoms): 222 to 941 s each on 16 vCPUs (AMD EPYC 9755, Intel Xeon 6975P-C).", "HSE06 search for a lower electronic state in our DFT code, 6 runs (109 atoms): 33 to 103 s each on one H100.", "screened hybrid single point in our DFT code (108 atoms): 28 s on one H200.", "screened hybrid single point with a search for a lower electronic state in our DFT code, 4 runs (109 atoms): 50 to 119 s each on one H100.", "rev-vdW-DF2 single point in our DFT code (108 atoms): 37 s on 16 vCPUs (AMD EPYC).", "rev-vdW-DF2 relaxation with a search for a lower electronic state in our DFT code, 4 runs (109 atoms): 125 to 390 s each on 16 vCPUs (Intel Xeon 6975P-C).", "r²SCAN+rVV10 spin–orbit single point in our DFT code (108 atoms): 14 s on one H200.", "r²SCAN+rVV10 spin–orbit single point with a search for a lower electronic state in our DFT code, 4 runs (109 atoms): 13 to 34 s each on one H100."]}